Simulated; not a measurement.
{"formula": "PrOBr", "space_group": "P4/nmm", "property": "point defect", "of": {"defect": "Se on Br's site"}, "method": {"name": "HSE06 supercell at one k-point, with the atoms held where r²SCAN+rVV10 left them after a search in PBEsol, and corrected for its size", "program": "VASP 6.6.1, with our DFT code for the band gap and the permittivities, and pydefect 0.10.1 for the correction"}, "notes": ["Charges from +3 to −1 were calculated, in a supercell of 48 atoms whose images lie 11.0 Å apart. There, at one mean-value k-point, away from Γ, VASP relaxed 18 defect structures with PBEsol, and then, with r²SCAN+rVV10, the best at each charge that the defect held. A relaxation stops, often at its first step in the second functional, once it is predicted to gain under 4 meV more in the first or 8 meV in the second, and that gain is counted. One that runs out of steps may have up to 50 meV left. The size correction (after Kumagai and Oba) uses a static permittivity of 10.6 to 13.8 by axis.", "A real Pr ion may take a hole itself, and turn tetravalent, so a state or level that has holes on other atoms may not be real.", "Only the nearest neighbours are listed, so longer bonds may be left out.", "The remaining notes are on the crystal's structure and ground state.", "Pr is calculated as trivalent, with its 4f electrons held in the core, so their moment and levels are left out. Its PAW file is pslibrary's, regenerated with an added f projector that was set by agreement with VASP.", "Pr's filled 4f level can really lie above the anions' bands, and narrow the gap greatly.", "The gap in r²SCAN+rVV10 is usually too narrow, unless a real 4f level lies inside it."], "caution": "Some of these results are doubtful; see the notes after them.", "structure": {"origin_choice": 2, "cell": {"a": 4.107, "c": 7.364}, "sites": [["Pr", "2c", 0.25, 0.25, 0.1613], ["O", "2a", 0.75, 0.25, 0], ["Br", "2c", 0.25, 0.25, 0.636]], "relaxed_in": "r²SCAN+rVV10", "starting_structure": "a measured one from the Crystallography Open Database"}, "values": {"host_band_gap_eV": 5.53, "stable_charges": [3, 2, 0, -1], "further_charges_may_be_stable": true, "transition_levels": [{"charges": "+3/+2", "above_valence_band_eV": 0.38, "below_conduction_band_eV": 5.15}, {"charges": "+2/0", "above_valence_band_eV": 0.7, "below_conduction_band_eV": 4.83}, {"charges": "0/-1", "above_valence_band_eV": 1.84, "below_conduction_band_eV": 3.69}]}, "ground_state": {"method": "r²SCAN+rVV10", "program": "our DFT code", "energy_above_hull_meV_per_atom": 0, "magnetic_order_without_4f_moments": "none"}, "notes_on_the_results": {"notes": ["VASP then ran HSE06 on five of the defect's structures and on the perfect cell, with the atoms held. Those are the states that were stable in r²SCAN or might become so, and the hybrid hasn't tested any other charge. The valence-band top is the perfect cell's highest level, moved by r²SCAN's step from its k-point to the true top, and the gap of 5.5 eV is HSE06's by our DFT code. The 4f electrons of Pr are held in the core, so any band edge, level or trapping that they would bring is left out.", "As the Fermi level rises through the gap, the defect's charge goes from +3 to +2, then 0, then −1. (+3/+2) lies 0.38 eV above the valence-band top and 5.15 eV below the conduction-band bottom. (+2/0) lies 0.70 eV above the valence-band top and 4.83 eV below the conduction-band bottom. It takes more than one electron at once, but there the charge +1 lies 0.03 eV higher, so near that a negative U isn't shown. (0/−1) lies 1.84 eV above the valence-band top and 3.69 eV below the conduction-band bottom.", "Counting from the valence-band top, the study from r²SCAN+rVV10's energies, in the same gap, has (+3/+2) at 0.07 eV; (+2/+1) at 0.34 eV; (+1/0) at 0.82 eV; (0/−1) at 1.85 eV.", "At a charge of −1, it has 6 Pr at 3.18 to 3.85 Å, 4 O at 3.41 Å and 4 Br at 3.59 Å, where Br had 6 Pr at 3.27 to 3.87 Å, 4 O at 3.38 Å and 4 Br at 3.53 Å. At a charge of 0, with one unpaired electron and 70% of the atoms' spin on one Se, it has 6 Pr at 3.15 to 3.79 Å, 4 O at 3.21 Å and 4 Br at 3.60 Å, where Br had 6 Pr at 3.27 to 3.87 Å, 4 O at 3.38 Å and 4 Br at 3.53 Å. At a charge of +2, with one unpaired electron and 57% of the atoms' spin on one Se, it has 4 Br at 2.69 to 3.11 Å and 1 Pr at 2.91 Å, where Br had 6 Pr at 3.27 to 3.87 Å, 4 O at 3.38 Å and 4 Br at 3.53 Å (of which 5 Pr are now 3.78 to 4.69 Å away and 4 O are now 4.02 Å away), and lies 0.8 Å off the site. At a charge of +3, it has 4 Br at 2.62 to 2.67 Å and 1 Pr at 2.83 Å, where Br had 6 Pr at 3.27 to 3.87 Å, 4 O at 3.38 Å and 4 Br at 3.53 Å (of which 5 Pr are now 3.99 to 4.96 Å away and 4 O are now 4.24 Å away), and lies 1.1 Å off the site.", "In r²SCAN another spin lay about as low at a charge of +2. The hybrid wasn't run with that spin, so such a charge may be more stable than it seems here.", "In the study in r²SCAN, the last hole at a charge of +3 is bound hardly more deeply, if at all, than one that traps itself in the perfect crystal, which gains 0.19 eV with its self-interaction avoided. So it may belong or pass to the host, and that charge may not be stable. HSE06 often makes so wide a gap too narrow, by a few tenths of an eV or, in the widest, by over 2 eV, so levels may lie further from one edge or both than is given, and one just inside the true gap may be missed."], "on_the_method": {"known_error": "Only two deep acceptors' levels were checked, which were 0.06 and 0.13 eV deeper than measured."}}, "run_times": {"this_property": ["Our DFT code, r²SCAN single point, 2 runs (6 atoms): 6 s (64 k-points) and 9 s (294 k-points) on 4 vCPUs (AMD EPYC).", "Our DFT code, r²SCAN single point with band energies, 3 runs (6 atoms): from 5 s (144 k-points, bands at 4 k-points) to 8 s (64 k-points, bands at 66 k-points) on 4 vCPUs (AMD EPYC), summing to 20 s.", "Our DFT code, HSE06 single point with band energies (6 atoms, 75 k-points, bands at 3 k-points): 34 s on 16 vCPUs (AMD EPYC).", "Our DFT code, r²SCAN DFPT Γ-point phonons, permittivity and Born charges with their ground state (6 atoms, 64 k-points, 64-point k-mesh for the field's response in a reduced basis, 288-point k-mesh for the sum of the electric susceptibility): 91 s on 4 vCPUs (AMD EPYC).", "pydefect, finite-size charge corrections, 24 runs: 2 to 4 s each on 4 vCPUs (AMD EPYC), summing to 59 s.", "Its runs, timed or not, include those on the perfect crystal, and the semilocal search for the defect's structures."]}}